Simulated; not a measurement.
{"formula": "Zr2PtGa", "space_group": "P2_1/m", "property": "electric field gradients and quadrupole couplings", "method": {"name": "r²SCAN", "program": "dft", "known_error": "These runs use's own PAW data, which differ from the ground state's."}, "notes": ["The gradients are for atoms at rest. Vzz is the tensor's principal value of largest size. A coupling is the size of eQVzz/h, for the isotope's tabulated quadrupole moment Q (Stone, IAEA, INDC(NDS)-0833, 2021). A site's number counts its element's sites in the structure's order.", "Spin–orbit coupling is left out, which can move the gradients at and beside Pt. In our tests it moved some heavy elements' by next to nothing, and Bi's in Bi₂Se₃ by over half.", "We haven't compared a gradient at Pt with measurement, so the known error doesn't cover it."], "caution": "Some of these results are doubtful; see the notes after them.", "structure": {"cell": {"a": 5.541, "b": 4.11, "c": 7.269, "beta": 110.66}, "sites": [["Zr", "2e", 0.2015, 0.25, 0.4311], ["Zr", "2e", 0.2196, 0.25, 0.9187], ["Pt", "2e", 0.6551, 0.25, 0.2969], ["Ga", "2e", 0.6753, 0.25, 0.7909]], "relaxed_in": "r²SCAN", "starting_structure": "a calculated one from the Alexandria database"}, "values": {"sites": {"Zr1": {"Vzz_1e21_V_per_m2": -2.43, "asymmetry": 0.34, "isotope": "91Zr", "quadrupole_coupling_size_MHz": 10.3, "highest_NQR_line_MHz": 3.04}, "Zr2": {"Vzz_1e21_V_per_m2": -1.07, "asymmetry": 0.36, "isotope": "91Zr", "quadrupole_coupling_size_MHz": 4.55, "highest_NQR_line_MHz": 1.33}, "Pt": {"Vzz_1e21_V_per_m2": 18.7, "asymmetry": 0.26, "Vzz_axis": "along c"}, "Ga": {"Vzz_1e21_V_per_m2": 6.15, "asymmetry": 0.33, "isotope": "69Ga", "quadrupole_coupling_size_MHz": 25.4, "highest_NQR_line_MHz": 12.9}}}, "ground_state": {"method": "r²SCAN", "program": "dft", "energy_above_hull_meV_per_atom": 79, "magnetic_order": "none"}, "notes_on_the_results": {"notes": ["By Löwdin's projections in the DFT code, Pt's d orbitals hold 8.80 electrons, and dxy + dx²−y² − (dxz + dyz)/2 − dz² is −0.06, with z along the axis of Vzz. These counts move charge from anions to cations, so they compare only between sites with like neighbours, and to about 0.03 electron. A positive imbalance makes Vzz more positive, but uneven p orbitals, which aren't counted, often outweigh it.", "The gradient at Pt is what is left of large parts that cancel.", "At Zr1, Zr2 and Ga, a coarser mesh of k-points may change the gradient by up to a quarter, or by 0.04 × 10²¹ V/m² where it is small."]}, "run_times": {"this_property": ["r²SCAN single point with electric field gradients (8 atoms, 2,464 k-points): 37 s on 16 vCPUs (Intel Xeon).", "r²SCAN single point with electric field gradients on a coarser k-mesh as a check (8 atoms, 1,170 k-points): 69 s on 4 vCPUs (Intel Xeon).", "r²SCAN single point (8 atoms, 560 k-points): 15 s on 16 vCPUs (AMD EPYC).", "Together these used 18 vCPU-minutes."]}}